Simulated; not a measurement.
{"formula": "Mn5Ge3Br16", "space_group": "Cm", "property": "Bader charges", "method": {"name": "r²SCAN+U+rVV10 (U = 1.7 eV on Mn), with Bader's analysis of the density", "program": "our DFT code", "known_error": "In our tests on over 100 crystals, our DFT code's and VASP's mean charges of an element differed by 0.01 e in the median, and by about 0.3 e at most, in perchlorates, where our DFT code's match a calculation with all the electrons."}, "notes": ["Sites are numbered by element in the order of the structure's list, and are given only where an element's atoms differ by 0.05 e or more.", "A Bader charge is not an oxidation state: in a salt it's usually smaller, and in an alloy it also counts how the atoms share the space.", "Our own script averages the atoms' charges, and gives any maximum of the density on a bond between two like atoms of a non-metal or metalloid to those atoms.", "The remaining notes are on the crystal's structure and ground state.", "In our tests on five chlorides and bromides, the gap in r²SCAN with a U was up to 1.5 eV too narrow.", "r²SCAN+U+rVV10 can choose the wrong magnetic order, or give one to a crystal that really has none."], "structure": {"cell": {"a": 13.675, "b": 7.831, "c": 12.456, "beta": 90.31}, "sites": [["Mn", "2a", 0, 0, 0], ["Mn", "2a", 0.1632, 0, 0.2623], ["Mn", "2a", 0.4958, 0, 0.7588], ["Mn", "4b", 0.414, 0.2471, 0.4989], ["Ge", "2a", 0.6603, 0, 0.5004], ["Ge", "4b", 0.2464, 0.2475, 0.9998], ["Br", "2a", 0.1574, 0, 0.8723], ["Br", "2a", 0.3247, 0, 0.1337], ["Br", "2a", 0.3383, 0, 0.627], ["Br", "2a", 0.4912, 0, 0.3753], ["Br", "2a", 0.6634, 0, 0.8675], ["Br", "2a", 0.8364, 0, 0.6171], ["Br", "2a", 0.8395, 0, 0.1226], ["Br", "2a", 0.9961, 0, 0.3799], ["Br", "4b", 0.073, 0.2564, 0.6286], ["Br", "4b", 0.0823, 0.2377, 0.1312], ["Br", "4b", 0.251, 0.2477, 0.375], ["Br", "4b", 0.4175, 0.2529, 0.8768]], "relaxed_in": "r²SCAN+U+rVV10 (U = 1.7 eV on Mn)", "starting_structure": "a calculated one from the Alexandria database"}, "values": {"mean_charges_e": {"Mn": 1.36, "Ge": 1.01, "Br": -0.61}, "charges_of_unlike_sites_e": {"Br1": -0.55, "Br2": -0.54, "Br3": -0.68, "Br4": -0.61, "Br5": -0.58, "Br6": -0.61, "Br7": -0.55, "Br8": -0.69, "Br9": -0.61, "Br10": -0.61, "Br11": -0.64, "Br12": -0.64}, "mean_basin_volumes_Å3": {"Mn": 12.4, "Ge": 17.2, "Br": 34.5}}, "ground_state": {"method": "r²SCAN+U+rVV10", "program": "our DFT code", "energy_above_hull_meV_per_atom": 23, "magnetic_order": "ferrimagnetic"}, "run_times": {"this_property": ["Our DFT code, r²SCAN+U+rVV10 single point with Bader charges (24 atoms, 60 k-points, spin-polarised): 2.4 min on 16 vCPUs (Intel Xeon)."]}}